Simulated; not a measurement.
{"formula": "La2CoRhSi4", "space_group": "Amm2", "property": "magnetic moments under pressure", "method": {"name": "r²SCAN, from cells of slightly less and more volume with the shape and atoms relaxed, at 0 K", "program": "dft", "known_error": "In our tests of r²SCAN on three strongly magnetic metals, the net moment's fall with pressure was within 12% of the measured one in two of them, but three times too small in YFe₂, and in 29 crystals whose d ln m/d ln V was 1 or more, another meta-GGA found no magnetic order in half, and typically differed by a factor of two in the rest."}, "notes": ["The remaining notes are on the crystal's structure and ground state.", "r²SCAN puts the magnetic metals Cr, Fe and Co too low in energy beside many of their compounds, so one that has been made can seem unstable, most of all where that element is among its competing phases.", "r²SCAN can give a metal moments that are too large, or that the real one lacks, and can choose the wrong order."], "caution": "Some of these results are doubtful; see the notes after them.", "structure": {"cell": {"a": 4.102, "b": 4.24, "c": 17.115}, "sites": [["La", "2a", 0, 0, 0], ["La", "2b", 0.5, 0, 0.2091], ["Co", "2a", 0, 0, 0.3544], ["Rh", "2b", 0.5, 0, 0.8549], ["Si", "2a", 0, 0, 0.6416], ["Si", "2a", 0, 0, 0.7887], ["Si", "2b", 0.5, 0, 0.4198], ["Si", "2b", 0.5, 0, 0.5671]], "relaxed_in": "r²SCAN", "starting_structure": "a calculated one from the Open Quantum Materials Database"}, "values": {"log_moment_slope_with_log_volume": 2.23, "hydrostatic_bulk_modulus_GPa": 110}, "ground_state": {"method": "r²SCAN", "program": "dft", "energy_above_hull_meV_per_atom": 21, "magnetic_order": "antiferromagnetic"}, "notes_on_the_results": {"notes": ["With 2% less and more volume (steps of 0.02 in ln V), and the shape and atoms relaxed, in the same magnetic order, the pressure changes by +2.30 and −2.08 GPa, which is a bulk modulus of 110 GPa. Each 1% of volume changes a by 0.31%, b by 0.34% and c by 0.35%.", "The integral of the spin density's size, which is 0.20 μB per atom, changes by −4.59% when squeezed and by +4.32% when stretched, so d ln m/d ln V is 2.23.", "Its elastic constants didn't settle whether the structure is mechanically stable, and these results are for it with its symmetry kept."]}, "run_times": {"this_property": ["r²SCAN relaxation in a fixed cell, 7 runs (16 atoms, 288 k-points, spin-polarised): from 98 s to 5.6 min (both of those: 4 steps) on 16 vCPUs, summing to 25 min."]}}